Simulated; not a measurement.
{"step": "cyclo[C(CHCH2)CHCHCHCH]* + O* → cyclo[C(CHCH)CHCHCHCH]* + OH*", "face": "Rh(100)", "about": "Part of a network of reactions for the thermal atomic layer deposition of Rh on itself. The slab was cut from the crystal at rev-vdW-DF2's lattice (a = 3.811 Å), and is 7.6 Å thick, with its lowest 60% of atoms held. In rev-vdW-DF2 its surface energy is 14% above that of the lowest face that was tried, (111). In rev-vdW-DF2's tests of this slab with Cl, CO and an adatom, a finer k-mesh than the energies' moved an energy of adsorption by up to 0.01 eV (0.6%), a wider cell (where the site was the same) by 0.007 eV (0.4%), and more held layers by 0.02 eV (1.1%), where the percentages are of those energies' mean size.", "method": "Plane-wave PAW DFT in our DFT code. rev-vdW-DF2 made the structures and vibrations, from starts that learned potentials proposed, and r²SCAN+rVV10, optB88-vdW and RPBE are single points on those structures. optB88-vdW is close kin to rev-vdW-DF2, so their agreement shows little, and RPBE has no dispersion, so it binds large fragments too weakly. A star marks what is adsorbed. Each fragment is alone in its cell on a clean face, where a film that grows is crowded and rough. Energies are electronic, with no zero-point energy unless they say so. The slab is Rh80, with its lowest 48 atoms held, in a cell of 1.16 nm² by 25 Å, with a dipole correction. Its k-mesh is 2×2 shifted for structures and 3×3 for energies, which are extrapolated from a Gaussian smearing of 0.2 eV. Each energy had a search for lower electronic states. rev-vdW-DF2's also tested for a magnet, and the other methods have spin only where it found one. Wavenumbers are with the slab held still, so by the reduced mass the stretch of a bond to one of its atoms is too low, by up to about half where that atom is much the lighter. Reactants and products are each at their lowest found, and apart, from runs that aren't among those timed here. Atoms count as bonded within 1.22 times the sum of their covalent radii plus 0.1 Å, and hollows of different stacking aren't told apart.", "search": "The learned potential PET-MAD began 18 scans and 40 guesses with the bonds half made, and refined the lowest, which it also tried at 24 other places. Another learned potential climbed from 32 copies of the lowest tops. DFT tried 2 of the lowest paths, and a lower one may exist. Moves between sites and conformers are taken to be faster than the step. One calculator jumped between all these structures, which is the likely cause of any warning on its trajectory's energy.", "known_errors": ["Against 15 barriers of small molecules on Ru, Rh, Ir and NiAl, derived from measurements (three are those of functionals that match molecular beams, one of them RPBE), the mean absolute error was 0.41 eV (46% of the mean size) in rev-vdW-DF2, 0.50 (55%) in r²SCAN+rVV10, 0.35 (39%) in optB88-vdW and 0.16 (18%) in RPBE. On average rev-vdW-DF2 put the 7 from the gas 0.56 eV (77%) too low, the 5 splittings on the surface 0.29 eV (31%) too low and the 3 recombinations 0.28 eV (22%) too high. In rev-vdW-DF2, 29 differences between them of over 0.2 eV (0.87 on average) were 58% off, and 86% had the right sign. So rev-vdW-DF2 missed our pass mark (0.2 eV and 25%, with differences under 50% off and 85% right in sign). RPBE met it. Trends between faces are barely tested. No measured case had a halogen, a precursor or a large ligand, or was on Mo or a silicide.", "A random 162 steps were searched again on PET-MAD alone, about three times as hard and from another seed. In rev-vdW-DF2 its top was over 0.1 eV lower (about 14% of a typical barrier) in 24, and that much higher in 11. Only 10 of the lower ones were converged saddles that lead to the products, and those were at most 0.5 eV lower.", "As a test of the program alone, VASP made r²SCAN+rVV10 single points on the same structures for 1099 steps of smaller fragments without spin. Its barriers differed from our DFT code's by a mean 0.004 eV (0.6% of their mean size), and by at most 0.03."], "outcome": "The top is a saddle that was converged on DFT's forces, with a negative curvature along its mode. DFT relaxations from its two sides gave the structures before and after it. Those could stop at 0.05 eV/Å, so either may be a shelf and no true minimum.", "top_above_the_reactants_eV": {"rev-vdW-DF2": 1.22, "r²SCAN+rVV10": 1.29, "optB88-vdW": 1.33, "RPBE": 1.36, "range": "0.14 eV, 11% of their mean size (0.11 eV without RPBE)"}, "reaction_energy_eV": {"rev-vdW-DF2": -0.01, "r²SCAN+rVV10": -0.03, "optB88-vdW": 0.03, "RPBE": -0.02, "range": "0.06 eV, of values near zero (0.06 eV without RPBE)", "signs": "too near zero to tell"}, "rates": {"about": "By transition-state theory, at kT/h over the highest in free energy of the top and the two sides, with no tunnelling, diffusion or count of equivalent paths. Where two fragments meet, a constant is per site, and is to be multiplied by both coverages. The adsorbate's atoms vibrate harmonically on a rigid slab, with imaginary modes and those under 50 cm⁻¹ raised to that, which understates the entropy of what is loosely bound.", "°C": [200, 300, 400], "forward": {"rev-vdW-DF2_zero_point_change_to_the_top_eV": -0.19, "rev-vdW-DF2_prefactor_over_the_top_at_300_°C_per_s": "2.6e+12", "log10_rate_constant_per_s": {"rev-vdW-DF2": [1.5, 3.4, 4.8], "r²SCAN+rVV10": [0.6, 2.7, 4.2], "optB88-vdW": [0.2, 2.4, 3.9], "RPBE": [-0.1, 2.1, 3.7], "range": [1.6, 1.3, 1.1], "range_without_RPBE": [1.3, 1.0, 0.9]}}, "backward": {"rev-vdW-DF2_zero_point_change_to_the_top_eV": -0.18, "rev-vdW-DF2_prefactor_over_the_top_at_300_°C_per_s": "6.6e+12", "log10_rate_constant_per_s": {"rev-vdW-DF2": [1.6, 3.6, 5.0], "r²SCAN+rVV10": [0.6, 2.8, 4.3], "optB88-vdW": [0.9, 3.0, 4.5], "RPBE": [0.0, 2.3, 3.9], "range": [1.6, 1.3, 1.1], "range_without_RPBE": [1.0, 0.8, 0.7]}}}, "in_rev-vdW-DF2": {"apart": {"cyclo[C(CHCH2)CHCHCHCH]*": "C to 1 Rh (×7)", "O*": "O to 4 Rh", "cyclo[C(CHCH)CHCHCHCH]*": "C to 2 Rh; C to 1 Rh (×6)", "OH*": "O to 2 Rh"}, "along_the_path": {"before": {"eV_against_the_top_on_the_structures_mesh": -1.15, "parting_C1–H3_Å": 1.1, "forming_H3–O15_Å": 3.33, "bonded": "C to 1 Rh (×7); O to 2 Rh"}, "top": {"eV_against_the_top_on_the_structures_mesh": 0.0, "parting_C1–H3_Å": 1.34, "forming_H3–O15_Å": 1.4, "bonded": "C to 2 Rh (×2); C to 1 Rh (×5); O to 2 Rh"}, "after": {"eV_against_the_top_on_the_structures_mesh": -1.07, "parting_C1–H3_Å": 2.31, "forming_H3–O15_Å": 0.98, "bonded": "C to 2 Rh (×2); C to 1 Rh (×5); O to 2 Rh"}}, "at_the_top": {"bonds_to_the_slab_Å": {"C1–Rh(s)": [2.06, 2.19], "C4–Rh(s)": [2.29, 2.49], "C6–Rh(s)": [2.16], "C7–Rh(s)": [2.27], "C9–Rh(s)": [2.19], "C11–Rh(s)": [2.16], "C13–Rh(s)": [2.1], "O15–Rh(s)": [1.97, 1.97]}, "own_bonds_Å": {"C1–H3": 1.34, "C1–C4": 1.48, "C4–C6": 1.46, "C6–C7": 1.46, "C7–C9": 1.45, "C9–C11": 1.47, "C6–C13": 1.48, "C11–C13": 1.48}, "bader_charge_e": -0.99, "bader_charges_e": {"C1": -0.37, "C4": -0.09, "C6": -0.07, "C7": -0.1, "C9": -0.09, "C11": -0.09, "C13": -0.09, "O15": -0.82}, "work_function_eV": {"clean": 5.37, "with_it": 4.57}, "d_band_centre_of_the_bonded_atoms_when_clean_eV": -1.69, "largest_move_of_a_slab_atom_Å": 0.14, "wavenumbers_cm-1": "1383i 78 119 186 213 307 310 342 362 380 389 439 458 492 561 581 605 641 744 749 765 795 814 860 870 922 927 957 1012 1038 1067 1133 1172 1240 1258 1287 1304 1314 1365 2878 2982 3020 3032 3069 3091", "structure_Å": "C1 0.00 0.00 1.70; H2 -0.59 -0.38 2.56; H3 0.43 -1.26 1.60; C4 0.94 1.10 1.99; H5 1.81 0.88 2.62; C6 0.55 2.50 1.99; C7 1.49 3.61 2.09; H8 2.50 3.52 2.47; C9 0.74 4.86 2.07; H10 1.09 5.77 2.57; C11 -0.69 4.54 2.02; H12 -1.41 5.13 2.59; C13 -0.82 3.06 1.98; H14 -1.63 2.56 2.53; O15 0.17 -2.63 1.46; Rh(s) -1.26 -0.05 0.07; Rh(s) 1.52 -0.12 0.14; Rh(s) 1.54 2.58 0.07; Rh(s) 1.48 5.25 0.05; Rh(s) -1.21 5.23 0.04; Rh(s) -1.25 2.60 -0.02; Rh(s) -1.26 -2.79 0.12; Rh(s) 1.56 -2.83 0.09"}}, "run_times": ["a search for a fragment's poses with the learned potential PET-MAD (94 atoms): 945 s on 16 vCPUs (Intel Xeon).", "a search for a step's saddles with the learned potential PET-MAD (95 atoms): 1,810 s on 16 vCPUs (Intel Xeon).", "rev-vdW-DF2 search for a saddle and its ends in our DFT code, with the learned potential PET-MAD choosing the steps (95 atoms): 1,021 s on 16 vCPUs (AMD EPYC).", "rev-vdW-DF2 relaxation of a slab in our DFT code (80 atoms): 67 s on 16 vCPUs (Intel Xeon).", "rev-vdW-DF2 single point on a slab in our DFT code, with a search for lower electronic states, 3 runs (80 to 95 atoms): 36 to 554 s each on 16 vCPUs (AMD EPYC, Intel Xeon).", "r²SCAN+rVV10 single point on a slab in our DFT code, with a search for lower electronic states, 2 runs (80 to 95 atoms): 157 to 403 s each on 16 vCPUs (AMD EPYC).", "optB88-vdW single point on a slab in our DFT code, with a search for lower electronic states, 2 runs (80 to 95 atoms): 86 to 129 s each on 16 vCPUs (Intel Xeon).", "RPBE single point on a slab in our DFT code, with a search for lower electronic states, 2 runs (80 to 95 atoms): 153 to 159 s each on 16 vCPUs (Intel Xeon).", "searches for saddles and their ends with a learned potential, and not DFT (95 atoms): 11 s on one shared H100.", "rev-vdW-DF2 force constants of an adsorbate by finite differences in our DFT code, 3 runs (95 atoms): 616 to 676 s each on 16 vCPUs (AMD EPYC)."]}